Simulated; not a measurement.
{"formula": "In2UCl6", "space_group": "P2_1/c", "property": "orbital make-up of the electronic states", "method": {"name": "r²SCAN+U (U = 1 eV on uranium), with Löwdin's projections of the states", "program": "dft", "known_error": "We haven't tested it with a U on an f shell, and without a U another choice of orbitals often changes a share by 10 to 60% of itself, and typically moves a centre by 0.1 eV, or by 0.3 for an early metal's d and 0.7 for a metal's p."}, "notes": ["The DFT code projects the states on free atoms' orbitals, made orthogonal by Löwdin's method, and our own script averages over energy, so counts and shares are approximate.", "A shell's centre is the mean energy of the middle 80% of its filled states, over all its element's atoms, and its marks are the means around their 10% and 90% points. Its count includes its share of the bonds, so a formally empty shell has one too.", "Energies are from the valence-band top, and states are counted down to −12 eV, or −17 for In 5s, In 5p, U 6d and Cl 3p. A shell may have gaps between its marks, so its centre is a mean and needn't be a level. Weight in a distant band can pull a mark far out, and the centre too.", "The U lowers the filled states of the shell that it acts on and raises the empty ones, so these figures depend on its size.", "In reality the 5f states of U are much changed by spin–orbit coupling and by correlation, which are left out, so their figures are only a rough guide.", "The shares of the highest filled and the lowest empty state are means over any states that are degenerate with them. Those within 0.3 eV can differ, since a flatter band nearby can outweigh that state.", "The rest of the states lies in shells that aren't named, such as most elements' outer s, or in no orbital, as between the atoms. Most metals' empty p shells aren't projected on, so their neighbours' counts and shares take in part of that weight.", "The d shell of U is wide enough to take in part of the neighbours' states, so its weight in the filled states can be too high.", "These states are calculated without spin–orbit coupling, which would split In 5p.", "The remaining notes are on the crystal's structure and ground state.", "The ground state's moments on uranium are the spins alone, without the orbital moments that spin–orbit coupling brings. The real moments on uranium, and their order, may be quite different, or they may vanish.", "In our tests on UO₂, CeO₂ and CeF₃, the gap in r²SCAN+U was about 1 to 3 eV too narrow (against the measured gaps in Chen and Kaltsoyannis, J. Phys. Chem. C 126, 11426, 2022; Lukens et al., Chemical Science, 2023; and Itoh et al., Journal of Luminescence, 2009).", "With spin–orbit coupling a gap in r²SCAN+U is usually too narrow, so it needn't be nearer the real one than the gap without.", "r²SCAN+U can choose the wrong magnetic order, or give one to a crystal that really has none."], "caution": "The crystal's structure or ground state is in some doubt; see the notes after the results.", "values": {"filled_shells": {"In 5s": {"electrons_per_atom": 1.9, "centre_eV": -1.79, "lower_mark_eV": -4.3, "upper_mark_eV": -0.3}, "In 5p": {"electrons_per_atom": 0.7, "centre_eV": null, "lower_mark_eV": null, "upper_mark_eV": -1.5}, "U 6d": {"electrons_per_atom": 2.1, "centre_eV": null, "lower_mark_eV": null, "upper_mark_eV": -2.5}, "U 5f": {"electrons_per_atom": 2.8, "centre_eV": -0.77, "lower_mark_eV": -2.5, "upper_mark_eV": 0.0}, "Cl 3p": {"electrons_per_atom": 5.3, "centre_eV": -2.56, "lower_mark_eV": -3.7, "upper_mark_eV": -1.6}}, "shares_within_0.3_eV_of_the_valence_band_top_percent": {"U 5f": 66, "Cl 3p": 18, "In 5s": 14, "In 5p": 1, "the rest": 1}, "shares_within_0.3_eV_of_the_conduction_band_bottom_percent": {"U 5f": 86, "Cl 3p": 12, "the rest": 2}, "shares_of_the_highest_filled_state_percent": {"U 5f": 70, "Cl 3p": 21, "In 5s": 8, "In 5p": 1, "the rest": 1}, "shares_of_the_lowest_empty_state_percent": {"U 5f": 86, "Cl 3p": 11, "In 5p": 2, "the rest": 2}, "other_spins_edge_below_the_valence_band_top_eV": 0.19, "other_spins_edge_above_the_conduction_band_bottom_eV": 0.87, "top_and_bottom_have_opposite_spins": false}, "structure": {"cell": {"a": 7.235, "b": 8.608, "c": 11.749, "beta": 123.88}, "sites": [["In", "4e", 0.2808, 0.0917, 0.7547], ["U", "2a", 0, 0, 0], ["Cl", "4e", 0.132, 0.0502, 0.2554], ["Cl", "4e", 0.2345, 0.7435, 0.0714], ["Cl", "4e", 0.3522, 0.1487, 0.036]], "relaxed_in": "r²SCAN+U (U = 1 eV on uranium)", "starting_structure": "a calculated one from the Alexandria database"}, "ground_state": {"method": "r²SCAN+U", "program": "dft", "energy_above_hull_meV_per_atom": 51, "magnetic_order": "ferromagnetic", "kind_of_order_is_decided_in_this_method": false}, "notes_on_the_results": {"notes": ["Part of In 5p lies far down, among the s bands, which pull its lower mark down to −14.6 eV, and can pull its centre too, which comes out at −4.61 eV, so neither is given as a value.", "Part of U 6d lies far down, among the s bands, which pull its lower mark down to −14.8 eV, and can pull its centre too, which comes out at −5.41 eV, so neither is given as a value.", "The remaining notes are on the crystal's structure and ground state.", "The crystal's relaxation moved far from the starting structure.", "The magnetic order is undecided, since the lowest states are too close to rank with confidence. The spins lie 7.2 Å or more apart and hardly couple, so they would be paramagnetic at all but the lowest temperatures.", "The electrons with a U may settle in several states, and this is the lowest that a search found in this cell."]}, "run_times": {"this_property": ["r²SCAN+U single point with density of states (18 atoms, 36 k-points, 336-point k-mesh for the density of states, spin-polarised): 2.0 min on 16 vCPUs (AMD EPYC)."]}}